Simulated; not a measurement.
{"formula": "Ba3MgRuIrO9", "space_group": "P-3m1", "property": "a calculation that gave no result", "of": {"calculation": "a core-hole calculation", "settings": {"element": "Mg", "functional": "hse06"}}, "method": {"name": "a core-hole calculation in HSE06, for the crystal as relaxed in r²SCAN", "program": "dft"}, "notes": ["The remaining notes are on the crystal's structure and ground state.", "With spin–orbit coupling a gap in r²SCAN is usually too narrow, so it needn't be nearer the real one than the gap without.", "The magnetic orders were compared without spin–orbit coupling, which is strong on Ru and Ir, and can change which is lowest.", "r²SCAN can choose the wrong magnetic order, or give one to a crystal that really has none."], "caution": "The crystal's structure or ground state is in some doubt; see the notes after the results.", "structure": {"cell": {"a": 5.773, "c": 14.212}, "sites": [["Ba", "2c", 0, 0, 0.2488], ["Ba", "2d", "1/3", "2/3", 0.0883], ["Ba", "2d", "1/3", "2/3", 0.41], ["Mg", "1a", 0, 0, 0], ["Mg", "1b", 0, 0, 0.5], ["Ru", "2d", "1/3", "2/3", 0.6531], ["Ir", "2d", "1/3", "2/3", 0.8448], ["O", "6i", 0.1717, 0.8283, 0.583], ["O", "6i", 0.1709, 0.8291, 0.9181], ["O", "6i", 0.484, 0.516, 0.7498]], "relaxed_in": "r²SCAN", "starting_structure": "a calculated one from the Materials Project"}, "ground_state": {"method": "r²SCAN", "program": "dft", "energy_above_hull_meV_per_atom": 3, "magnetic_order": "antiferromagnetic"}, "notes_on_the_results": {"notes": ["The supercell needed more memory than a run is given here.", "The remaining notes are on the crystal's structure and ground state.", "In its magnetic order, a distortion strains the crystal by up to 0.4% and shifts atoms by up to 0.02 Å, which is averaged out in the structure that is given.", "Without a U, the gap in r²SCAN of a compound with moments on an open d shell can be several times too narrow."]}, "run_times": {"this_calculation": ["HSE06 single point (60 atoms, 12 k-points, spin-polarised): 3.2 min on 16 vCPUs (AMD EPYC).", "PBEsol+U DFPT permittivity and Born charges with their ground state (60 atoms, 36 k-points, further k-points of its own for the field's response, spin-polarised): 15 min on 16 vCPUs (AMD EPYC).", "pydefect, image-charge correction: 3 s on 4 vCPUs (AMD EPYC).", "HSE06 ΔSCF core-level binding energy from a ground state and a core-hole run, out of memory (120 atoms, 6 k-points, spin-polarised): 61 s on 32 vCPUs (Intel Xeon).", "Together these used 5.4 vCPU-hours."]}}